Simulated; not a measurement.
{"formula": "TiS2", "space_group": "P-3m1", "property": "phonon spectrum", "method": {"name": "harmonic phonons by finite displacements in r²SCAN+rVV10", "program": "The DFT code for the forces and phonopy 4.13 for the interpolation, with our own scripts for the force constants and sums", "known_error": "In our tests of r²SCAN on insulators without moments, the highest optical frequency at Γ, without any longitudinal shift, was typically 1.3% from the measured one (91 crystals) and the entropy at 298 K 1.2% (62), with nine in ten within about 6 and 4%, but one soft polar mode was 30% too low."}, "notes": ["The force constants are from frozen waves at 8 distinct wavevectors, on a superlattice that is at least 11 Å across. The softest waves were calculated again with more k-points.", "The band gap in r²SCAN+rVV10 is too small for Born charges, so the LO–TO splitting is left out near Γ, and the top of each band of modes may be too low. So may the highest frequency, and any gap between the bands may be too wide or not be real.", "The sums over the modes are given whether or not the crystal survives to each temperature, and leave out anharmonicity and thermal expansion.", "Its gap is so narrow that its electrons were smeared as a metal's are.", "An instability between the calculated wavevectors could be missed, as could a weak one to a uniform strain.", "The Debye temperature is that of a Debye spectrum with the same mean frequency, and can lie far from the usual one, which rests on the sound waves.", "The dispersion's lines are in the reciprocal axes of the conventional cell, and run from Γ up to the wave that doubles the primitive cell. A point with * is interpolated, which is least sure for the lowest branches, and can make a real mode imaginary. Without the LO–TO splitting, its longitudinal modes may be too low at ζ = 0, and any interpolated point is less sure."], "caution": "Some of these results are doubtful; see the notes after them.", "values": {"has_imaginary_modes": null, "highest_frequency_cm-1": 404, "optical_frequencies_at_gamma_cm-1": [139, 139, 250, 250, 342, 377], "frequencies_at_zone_boundary_cm-1": {"L": [15, 95, 185, 201, 246, 284, 290, 340, 371], "M": [24, 99, 190, 213, 242, 284, 288, 336, 382], "A": [38, 38, 69, 147, 147, 247, 247, 333, 404]}, "dispersion_cm-1": {"(ζ, 0, 0)": {"ζ = 0": [0, 0, 0, 139, 139, 250, 250, 342, 377], "ζ = 1/8*": [32, 75, 90, 166, 230, 250, 262, 342, 366], "ζ = 1/4*": [74, 115, 157, 200, 243, 272, 310, 331, 373], "ζ = 3/8*": [91, 98, 196, 199, 242, 280, 294, 326, 396], "ζ = 1/2": [24, 99, 190, 213, 242, 284, 288, 336, 382]}, "(ζ, ζ, 0)": {"ζ = 0": [0, 0, 0, 139, 139, 250, 250, 342, 377], "ζ = 1/6": [80, 108, 189, 212, 247, 272, 323, 330, 371], "ζ = 1/4*": [95, 149, 228, 233, 257, 270, 314, 332, 366], "ζ = 1/3": [98, 215, 215, 260, 260, 261, 327, 333, 333], "ζ = 1/2": [24, 99, 190, 213, 242, 284, 288, 336, 382]}, "(0, 0, ζ)": {"ζ = 0": [0, 0, 0, 139, 139, 250, 250, 342, 377], "ζ = 1/8*": [15, 15, 26, 140, 140, 250, 250, 340, 382], "ζ = 1/4*": [27, 27, 49, 143, 143, 249, 249, 336, 392], "ζ = 3/8*": [35, 35, 63, 146, 146, 247, 247, 334, 400], "ζ = 1/2": [38, 38, 69, 147, 147, 247, 247, 333, 404]}}, "density_of_states": {"bin_width_cm-1": 25, "percent_of_modes": [0, 1, 3, 10, 6, 3, 3, 6, 11, 10, 10, 9, 7, 11, 6, 5, 0]}, "mean_frequency_cm-1": 235, "mean_frequency_by_element_cm-1": {"Ti": 194, "S": 255}, "debye_temperature_of_the_mean_frequency_K": 450, "widest_gap_cm-1": 0, "zero_point_energy_meV_per_atom": 43.6, "vibrational_free_energy_meV_per_atom": {"50 K": 43, "100 K": 41, "200 K": 28, "298 K": 6, "600 K": -104, "1000 K": -308}, "vibrational_entropy_J_per_K_mol_atoms": {"50 K": 1.9, "100 K": 6.9, "200 K": 17.7, "298 K": 26.1, "600 K": 42.4, "1000 K": 54.9}, "isochoric_heat_capacity_J_per_K_mol_atoms": {"50 K": 4.0, "100 K": 11.2, "200 K": 19.4, "298 K": 22.2, "600 K": 24.2, "1000 K": 24.7}, "isochoric_specific_heat_at_298_K_J_per_g_K": 0.593, "mean_on_site_force_constant_N_per_m": {"Ti": 141, "S": 134}, "rms_displacement_along_one_axis_at_298_K_Å": null, "rms_displacement_along_one_axis_at_0_K_Å": null, "rms_displacement_by_axis_at_298_K_Å": null}, "measured": ["The measured heat capacity is 22.45 J/(K·mol of atoms), at 298.15 K, by adiabatic calorimetry (Beyer, Journal of Chemical and Engineering Data, 1983).", "The measured standard entropy is 26.07 J/(K·mol of atoms), at 298.15 K, by adiabatic calorimetry (Beyer, Journal of Chemical and Engineering Data, 1983).", "A measured heat capacity is at constant pressure, and so tends to lie above one at constant volume. It also includes any share of the spins and of the conduction electrons.", "A measured entropy includes any share of the spins and of the conduction electrons, and what expansion adds, which a value at a fixed volume leaves out.", "Measured: Debye temperature 234 K (powder, calorimetric, from T^3 term, counting one atom per formula unit, low-temperature heat capacity).", "Measured: Debye temperature 234 K (calorimetric, from T^3 term below 7 K, low-temperature heat capacity).", "Measured: Debye temperature 234 K (calorimetric, from T^3 term, counting one atom per mole, low-temperature heat capacity).", "Measured: heat capacity 16.231 cal/(mol K) (α, 298 K).", "Measured: heat capacity 16.231 cal/(mol K), or 22.637 J/(K·mol of atoms) (α, 298 K).", "Measured: standard entropy 18.73 cal/(mol K) (α, 298 K).", "Measured: standard entropy 18.73 cal/(mol K) (298.16 K, includes 1.38 cal/mol/K extrapolated below 54 K, low-temperature calorimetry)."], "structure": {"cell": {"a": 3.411, "c": 5.74}, "sites": [["Ti", "1a", 0, 0, 0], ["S", "2d", "1/3", "2/3", 0.2448]], "relaxed_in": "r²SCAN+rVV10", "starting_structure": "a measured one from the Crystallography Open Database"}, "ground_state": {"method": "r²SCAN+rVV10", "program": "dft", "energy_above_hull_meV_per_atom": 0, "magnetic_order": "none"}, "notes_on_the_results": {"notes": ["The zone's boundary is listed only where a wave doubles the cell. The softest mode there has 90% of its kinetic energy on Ti, and moves the atoms mostly perpendicular to c. Ti moves furthest.", "The spectrum has no gap wider than 6 cm⁻¹.", "A mode at Γ or on the zone's boundary is too soft, beside the calculation's noise, to be sure of its frequency or that it's real, so the displacements are unsettled and may be far off, and the sums at 50 to 200 K are less sure than the rest.", "The remaining notes are on the crystal's structure and ground state.", "In r²SCAN+rVV10, a gap as narrow as this crystal's is often half the real one, or less."]}, "run_times": {"this_property": ["r²SCAN+rVV10 single point, 34 runs: from 25 s (3 atoms, 2,592 k-points) to 3.5 min (18 atoms, 432 k-points) on 16 vCPUs, summing to 49 min.", "r²SCAN+rVV10 single point (3 atoms, 5,760 k-points): 73 s on 4 vCPUs (Intel Xeon).", "phonopy, phonon spectrum and thermal properties from given force constants (3 atoms): 2 s on 4 vCPUs (Intel Xeon).", "phonopy, phonon density of states from given force constants (3 atoms): 2 s on 4 vCPUs (Intel Xeon).", "phonopy, phonon dispersion from given force constants (3 atoms): 1 s on 4 vCPUs (Intel Xeon).", "Together these used 13 vCPU-hours."]}}